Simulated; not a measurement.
{"material": "Im-3m Mo(110) on Immm V₃B₄(001)", "family": "joints between two conductors", "design": {"substrate": "V3B4", "film": "Mo", "fit": 1}, "method": "One abrupt interface between two stoichiometric slabs in vacuum, at 0 K, with the film strained to the substrate. Indices are on the axes of each space group's standard setting. Each crystal was relaxed beforehand in r²SCAN+rVV10 in VASP. The learned potential PET-MAD ranked its faces and endings, and with D3 chose the arrangement, and but for magnetic metals and some other magnets set the film's thinning and inner displacements and each slab's far face, which DFT holds as they are. r²SCAN+rVV10 in our DFT code (PAW, 480 eV, dipole correction) relaxed up to 6 Å on each side of the interface, and the same atoms of each slab alone, for up to three pairs of endings. The values are those of the pair with the highest work of separation less the cost of its two cuts, which is the potential's less what the bare slabs gain in DFT.", "check_against_measurements": {"summary": "The works were compared with published values for 30 pairs. The 6 pairs of solid elements, whose values rest on estimated surface energies, were 0.27 J/m² off (root mean square), but the 24 of a metal on a carbide, nitride or boride, mostly measured as liquid drops and then raised by 28% (the median by which the solid metals' calculated surface energies exceed their liquids' measured surface tensions), were 1.3 J/m² too high on average, and their differences hardly beat predicting none (1.15 against 1.26 J/m²). The work functions of 41 faces, nearly all of elements, were 0.31 eV off, and 0.11 eV too low on average. Works between other compounds, and the distance, are unchecked. About a fifth of the library was added after this comparison: most of its magnets, ordered alloys and semimetals, every crystal of over 24 atoms, and those with Pr, Nd or a noble gas.", "properties": {"work of separation": {"bar": "missed, with an error in a change of 1.18 J/m², against a bar of 0.45 and 1.44 for predicting no change", "least_change_taken_as_resolved": "1.45 J/m²"}, "contact potential": {"bar": "missed, with an error in a change of 0.41 eV, against a bar of 0.30 and 0.82 for predicting no change", "least_change_taken_as_resolved": "0.45 eV"}}}, "warnings": ["Nothing tests how far the two crystals would react in time, or whether this interface could be grown. Other faces, endings or oxygen contents can give very different values."], "substrate": {"formula": "V3B4", "space_group": "Immm", "lattice_lengths_A": [2.967, 3.022, 13.148], "face": "(001)", "cells_in_the_ending": 1, "outer_planes_before_relaxing": "V, B at 0.7 Å, B at 1.6 Å, V at 2.5 Å", "on_the_relaxed_bare_face": "each element's outermost atom lies at a depth of 0.0 Å for V and 0.6 Å for B", "bare_work_function_eV": 4.08}, "film": {"formula": "Mo", "space_group": "Im-3m", "lattice_lengths_A": [3.149, 3.149, 3.149], "face": "(110)", "cells_in_the_ending": 1, "outer_planes_before_relaxing": "Mo, Mo at 2.2 Å", "note": "The lattice lengths are the unstrained crystal's, and the bare levels the strained film's.", "bare_work_function_eV": 4.77}, "fit": "4 cells of Mo(110) on 3 of V₃B₄(001), with [001] along [010], in 26.9 Å² and 66 atoms; the film is strained by −0.1% and −4.0% in the plane and +1.4% along its normal", "values": {"work_of_separation_J_per_m2": 5.17, "shortest_distance_across_A": 2.45, "contact_potential_eV": 0.69}, "standard_errors": {}, "definitions": {"work_of_separation_J_per_m2": "The energy to part the interface into two relaxed slabs, with the film still strained.", "shortest_distance_across_A": "The shortest distance between an atom of the substrate and one of the film.", "contact_potential_eV": "The film's work function less the substrate's, on the bare faces that join."}, "search": ["the learned potential PET-MAD, with D3's dispersion, relaxed 32 placings, and has a work of separation of 5.49 J/m² for this one", "V₃B₄ ends, before relaxing and in one cell of its face, in V, B at 0.7 Å, B at 1.6 Å, V at 2.5 Å"], "other_endings": [], "bonding": "shortest distance across 2.45 Å (Mo–V, the film's atom first); contacts within 1.17 times their covalent radii and 0.7 Å of both atoms' shortest: Mo–V 37.2 per nm² at 2.45–3.13 Å, Mo–B 3.7 per nm² at 2.63 Å", "structure": {"cell_A": [[0.0, 3.022, 0.0], [-8.901, 0.0, 0.0], [0.0, 0.0, 38.4]], "symbols": "V B B V B B V V B B V B B V V B B V B B V V B B V B B V V B B V B B V V B B V B B V Mo Mo Mo Mo Mo Mo Mo Mo Mo Mo Mo Mo Mo Mo Mo Mo Mo Mo Mo Mo Mo Mo Mo Mo", "substrate_atoms": 42, "positions_from_the_learned_potential_A": [[-5.93, 1.51, 6.87], [-4.45, 3.02, 7.39], [-5.93, 3.02, 8.35], [-4.45, 1.51, 9.25], [-5.93, 3.02, 10.08], [-4.45, 0.0, 11.02], [-2.97, 1.51, 11.69], [-4.45, 3.02, 13.33], [-2.97, 1.51, 13.98], [-4.45, 1.51, 14.91], [-5.93, 3.01, 15.77], [-4.45, 1.5, 16.63], [-2.97, 1.52, 17.55], [-4.46, 3.0, 18.19], [-2.97, 1.51, 6.87], [-1.48, 3.02, 7.39], [-2.97, 3.02, 8.35], [-1.48, 1.51, 9.25], [-2.97, 3.02, 10.08], [-1.48, 0.0, 11.02], [-0.0, 1.51, 11.69], [-1.48, 3.02, 13.33], [-0.0, 1.51, 13.98], [-1.48, 1.51, 14.92], [-2.97, 0.0, 15.77], [-1.48, 1.54, 16.65], [-8.9, 1.52, 17.54], [-1.48, 0.06, 18.23], [-8.9, 1.51, 6.87], [-7.42, 3.02, 7.39], [-8.9, 3.02, 8.35], [-7.42, 1.51, 9.25], [-0.0, 3.02, 10.08], [-7.42, 0.0, 11.02], [-5.93, 1.51, 11.69], [-7.42, 3.02, 13.33], [-5.93, 1.51, 13.98], [-7.42, 1.51, 14.91], [-8.9, 0.0, 15.77], [-7.42, 1.5, 16.63], [-5.93, 1.49, 17.57], [-7.41, 3.0, 18.19], [-3.7, 2.06, 31.53], [-3.7, 0.55, 29.36], [-3.7, 2.06, 27.11], [-3.72, 0.55, 24.86], [-3.74, 2.06, 22.61], [-3.64, 0.61, 20.42], [-8.15, 2.06, 31.53], [-8.15, 0.55, 29.36], [-8.15, 2.06, 27.11], [-8.14, 0.55, 24.86], [-8.12, 2.05, 22.61], [-8.22, 0.61, 20.42], [-5.93, 0.55, 31.53], [-5.93, 2.06, 29.36], [-5.93, 0.55, 27.11], [-5.93, 2.06, 24.85], [-5.93, 0.51, 22.53], [-5.93, 1.84, 20.15], [-1.48, 0.55, 31.53], [-1.47, 2.06, 29.36], [-1.48, 0.55, 27.11], [-1.48, 2.06, 24.88], [-1.48, 0.57, 22.68], [-1.48, 2.07, 20.48]], "relaxed_positions_A": [[-5.93, 1.51, 6.87], [-4.45, 3.02, 7.39], [-5.93, 3.02, 8.35], [-4.45, 1.51, 9.25], [-5.93, 3.02, 10.08], [-4.45, 0.0, 11.02], [-2.97, 1.51, 11.69], [-4.45, 3.02, 13.33], [-2.96, 1.51, 14.0], [-4.45, 1.51, 14.93], [-5.93, 3.01, 15.78], [-4.45, 1.5, 16.66], [-2.97, 1.51, 17.58], [-4.46, 3.0, 18.23], [-2.97, 1.51, 6.87], [-1.48, 3.02, 7.39], [-2.97, 3.02, 8.35], [-1.48, 1.51, 9.25], [-2.97, 3.02, 10.08], [-1.48, 0.0, 11.02], [0.0, 1.51, 11.69], [-1.48, 3.02, 13.33], [-0.0, 1.51, 14.0], [-1.48, 1.51, 14.94], [-2.97, 0.0, 15.78], [-1.48, 1.53, 16.68], [-8.9, 1.51, 17.58], [-1.48, 0.06, 18.26], [-8.9, 1.51, 6.87], [-7.42, 3.02, 7.39], [-8.9, 3.02, 8.35], [-7.42, 1.51, 9.25], [-0.0, 3.02, 10.08], [-7.42, 0.0, 11.02], [-5.93, 1.51, 11.69], [-7.42, 3.02, 13.33], [-5.93, 1.51, 13.99], [-7.42, 1.51, 14.93], [-8.9, 0.0, 15.78], [-7.42, 1.5, 16.66], [-5.93, 1.48, 17.59], [-7.4, 3.0, 18.23], [-3.71, 2.09, 31.58], [-3.7, 0.58, 29.41], [-3.7, 2.09, 27.15], [-3.72, 0.6, 24.9], [-3.73, 2.13, 22.65], [-3.63, 0.69, 20.43], [-8.16, 2.09, 31.58], [-8.15, 0.58, 29.41], [-8.16, 2.09, 27.15], [-8.14, 0.6, 24.9], [-8.13, 2.12, 22.65], [-8.23, 0.69, 20.43], [-5.93, 0.58, 31.58], [-5.93, 2.09, 29.41], [-5.93, 0.58, 27.15], [-5.93, 2.09, 24.89], [-5.93, 0.57, 22.58], [-5.93, 1.89, 20.19], [-1.48, 0.58, 31.58], [-1.48, 2.09, 29.41], [-1.48, 0.58, 27.15], [-1.48, 2.09, 24.91], [-1.48, 0.6, 22.72], [-1.48, 2.15, 20.53]], "largest_force_eV_per_A": 0.068}, "run_times": ["structure search with the learned potential PET-MAD and D3 (66 atoms): 77 s on 16 vCPUs (Intel Xeon).", "r²SCAN+rVV10 relaxation of a slab in our DFT code, 3 runs (24 to 66 atoms): 22 to 154 s each on 16 vCPUs (AMD EPYC, Intel Xeon).", "r²SCAN+rVV10 single point of a slab in our DFT code, 3 runs (24 to 66 atoms): 32 to 153 s each on 16 vCPUs (AMD EPYC, Intel Xeon)."]}